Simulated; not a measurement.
{"formula": "La2Ag2O2TeSe", "space_group": "P4mm", "property": "orbital make-up of the electronic states", "method": {"name": "r²SCAN, with Löwdin's projections of the states", "program": "our DFT code", "known_error": "In our tests on 61 crystals, our DFT code and VASP agreed within 0.05 eV on a centre and 1 point on a share nine times in ten, but another choice of orbitals often changes a share by 10 to 60% of itself, and typically moves a centre by 0.1 eV, or by 0.3 for an early metal's d and 0.7 for a metal's p."}, "notes": ["Our DFT code projects the states on free atoms' orbitals, made orthogonal by Löwdin's method, and our own script averages over energy, so counts and shares are approximate.", "A shell's centre is the mean energy of the middle 80% of its filled states, over all its element's atoms, and its marks are the means around their 10% and 90% points. Its count includes its share of the bonds, so a formally empty shell has one too.", "What a shell has below the lowest energy that is counted, as in the 2s bands of N, O and F, is left out, so its count can be short.", "Energies are from the valence-band top, and states are counted down to −12 eV, or −17 for Te 5s. A shell may have gaps between its marks, so its centre is a mean and needn't be a level. Weight in a distant band can pull a mark far out, and the centre too.", "The shares of the highest filled and the lowest empty state are means over any states that are degenerate with them. Those within 0.3 eV can differ, since a flatter band nearby can outweigh that state.", "The d shell of La is wide enough to take in part of the neighbours' states, so its weight in the filled states can be too high.", "The f shell of La is empty in the free atom, so its count is mixed in from other states, and its weight in the filled states depends much on the projection.", "These states are calculated without spin–orbit coupling, which would split Se 4p and Te 5p.", "The remaining notes are on the crystal's structure and ground state.", "r²SCAN puts Cu's and Ag's filled d levels too high, so such a compound's gap is typically 0.6 to 1.1 eV too narrow, and can close.", "With spin–orbit coupling a gap in r²SCAN is usually too narrow, so it needn't be nearer the real one than the gap without."], "caution": "Some of these results are doubtful; see the notes after them.", "structure": {"cell": {"a": 4.183, "c": 9.701}, "sites": [["Ag", "2c", 0.5, 0, 0], ["La", "1a", 0, 0, 0.3555], ["La", "1b", 0.5, 0.5, 0.5995], ["O", "2c", 0.5, 0, 0.4788], ["Te", "1a", 0, 0, 0.7943], ["Se", "1b", 0.5, 0.5, 0.1888]], "relaxed_in": "r²SCAN", "starting_structure": "a calculated one from the Open Quantum Materials Database"}, "values": {"filled_shells": {"Ag 4d": {"electrons_per_atom": 9.9, "centre_eV": -4.09, "lower_mark_eV": -5.1, "upper_mark_eV": -2.4}, "La 5d": {"electrons_per_atom": 1.3, "centre_eV": -3.65, "lower_mark_eV": -5.1, "upper_mark_eV": -1.7}, "La 4f": {"electrons_per_atom": 0.2, "centre_eV": -2.77, "lower_mark_eV": -4.0, "upper_mark_eV": -1.0}, "O 2p": {"electrons_per_atom": 4.7, "centre_eV": -3.42, "lower_mark_eV": -4.2, "upper_mark_eV": -2.5}, "Te 5s": {"electrons_per_atom": 1.8, "centre_eV": -10.96, "lower_mark_eV": -11.2, "upper_mark_eV": -8.3}, "Te 5p": {"electrons_per_atom": 4.7, "centre_eV": -2.27, "lower_mark_eV": -4.8, "upper_mark_eV": -0.4}, "Se 4p": {"electrons_per_atom": 4.8, "centre_eV": -2.7, "lower_mark_eV": -5.0, "upper_mark_eV": -1.0}}, "shares_within_0.3_eV_of_the_valence_band_top_percent": {"Te 5p": 60, "Se 4p": 14, "Ag 4d": 13, "La 5d": 5, "O 2p": 3, "La 4f": 2, "the rest": 2}, "shares_within_0.3_eV_of_the_conduction_band_bottom_percent": {"Se 4p": 14, "Te 5p": 9, "Te 5s": 6, "La 5d": 5, "La 4f": 2, "O 2p": 1, "Ag 4d": 1, "the rest": 61}, "shares_of_the_highest_filled_state_percent": {"Te 5p": 55, "Se 4p": 20, "Ag 4d": 13, "O 2p": 6, "La 5d": 3, "La 4f": 1, "the rest": 2}, "shares_of_the_lowest_empty_state_percent": {"Se 4p": 12, "Te 5s": 8, "Te 5p": 7, "La 5d": 4, "La 4f": 2, "Ag 4d": 1, "the rest": 67}}, "ground_state": {"method": "r²SCAN", "program": "our DFT code", "energy_above_hull_meV_per_atom": 3, "magnetic_order": "none"}, "notes_on_the_results": {"notes": ["The rest of the states lies in shells that aren't named, such as most elements' outer s, or in no orbital, as between the atoms. At the conduction-band bottom it is so large that the named shells are a poor description. Most metals' empty p shells aren't projected on, so their neighbours' counts and shares take in part of that weight."]}, "run_times": {"this_property": ["Our DFT code, r²SCAN single point with density of states (8 atoms, 108 k-points, 1,014-point k-mesh for the density of states): 15 s on 16 vCPUs (AMD EPYC)."]}}